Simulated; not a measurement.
{"formula": "BaLaMn2O6", "space_group": "P4/mmm", "property": "plasma frequency and Fermi velocity", "method": {"name": "r²SCAN+U (U = 1.7 eV on Mn)", "program": "The DFT code and BoltzTraP2 26.3.1", "known_error": "In our tests on 28 metals, its plasma frequencies missed the measured ones by 13% in the median and were mostly too high, most of all in the magnets Fe and FeSn, at 1.7 and 2.6 times the measured."}, "notes": ["BoltzTraP2 interpolated the bands from 168 irreducible k-points. The sums over the Fermi surface are at 300 K, without spin–orbit coupling. The plasma frequency is Drude's, unscreened. All electrons are taken to have one mean free path λ, which isn't calculated. Correlations that make electrons heavier are left out.", "These figures depend on the U, and this method can leave a real Mott insulator metallic.", "These are the figures of the magnetic order that is given, and can change much with that order.", "The remaining notes are on the crystal's structure and ground state.", "r²SCAN+U can choose the wrong magnetic order, or give one to a crystal that really has none."], "caution": "The crystal's structure or ground state is in some doubt; see the notes after the results.", "values": {"plasma_frequency_eV": 3.51, "rms_fermi_velocity_1e5_m_per_s": 7.75, "resistivity_times_mean_free_path_1e-16_ohm_m2": 31.0, "lowest_plasma_frequency_eV": 3.49, "highest_plasma_frequency_eV": 3.54, "resistivity_times_mean_free_path_along_best_axis_1e-16_ohm_m2": 30.7, "resistivity_times_mean_free_path_along_worst_axis_1e-16_ohm_m2": 31.6, "spin_polarisation_of_current_percent": 100}, "structure": {"cell": {"a": 3.914, "c": 7.815}, "sites": [["Ba", "1a", 0, 0, 0], ["La", "1b", 0, 0, 0.5], ["Mn", "2h", 0.5, 0.5, 0.252], ["O", "1c", 0.5, 0.5, 0], ["O", "1d", 0.5, 0.5, 0.5], ["O", "4i", 0, 0.5, 0.2691]], "relaxed_in": "r²SCAN+U (U = 1.7 eV on Mn)", "starting_structure": "a calculated one from the Materials Project"}, "ground_state": {"method": "r²SCAN+U", "program": "dft", "energy_above_hull_meV_per_atom": 0, "magnetic_order": "ferromagnetic"}, "notes_on_the_results": {"notes": ["The plasma frequency is 3.49 eV in the ab plane and 3.54 along c, with a root mean square of 3.51.", "The resistivity times λ is 30.7 × 10⁻¹⁶ Ω m² in the ab plane and 31.6 along c, with a harmonic mean of 31.0.", "The mean plasma frequency is 3.51 eV for the majority spin and 0.00 eV for the minority spin, which add in squares. In these sums the two spins have 0.09 and 0.00 states per eV and atom. With one relaxation time, the current's spin polarisation is 100%, in favour of the majority spin.", "The remaining notes are on the crystal's structure and ground state.", "The Mn ions lie on a symmetry axis and, by a rough count from the net moment, may have their d level partly filled, and no run started from a Jahn–Teller distortion that alternates from ion to ion. So r²SCAN+U could have missed a gap that needs such a distortion, or an order of the orbitals or charges.", "The crystal comes out as a metal with its U, which suits insulators: a U favours moments, and an order of charges or orbitals that would open a gap can be missed."]}, "run_times": {"this_property": ["r²SCAN+U single point with band energies, 3 runs (10 atoms, 810 k-points, spin-polarised): from 15 s (bands at 72 k-points) to 16 s (bands at 168 k-points) on 16 vCPUs (AMD EPYC), summing to 46 s.", "BoltzTraP2, band interpolation and Boltzmann transport, 2 runs (10 atoms): 10 s (3 bands, 168 irreducible k-points) and 11 s (4 bands, 72 irreducible k-points) on 4 vCPUs (AMD EPYC).", "Together these used 14 vCPU-minutes."]}}